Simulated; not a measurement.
{"fragment": "NH2", "formula": "H2N", "covered_by": "Me-amd*, 5 in the cell, or 3.1 a nm²", "abbreviations": {"Me-amd": "N,N'-dimethylacetamidinate, C4H9N2"}, "face": "Ru(0001)", "about": "Part of a network of reactions for the thermal atomic layer deposition of Ru on itself. The slab was cut from the crystal at rev-vdW-DF2's lattice (a = 2.711, c = 4.276 Å), and is 6.4 Å thick, with its lowest 50% of atoms held. In rev-vdW-DF2's tests of this slab with Cl, CO and an adatom, a finer k-mesh than the energies' moved an energy of adsorption by up to 0.01 eV (0.5%), a wider cell (where the site was the same) by 0.01 eV (0.6%), and more held layers by 0.07 eV (3.3%), where the percentages are of those energies' mean size.", "method": "Plane-wave PAW DFT in our DFT code. rev-vdW-DF2 made the structures and vibrations, from starts that learned potentials proposed, and r²SCAN+rVV10, optB88-vdW and RPBE are single points on those structures. optB88-vdW is close kin to rev-vdW-DF2, so their agreement shows little. RPBE has no dispersion, so it binds large fragments too weakly, to the slab and to each other. A star marks what is adsorbed. Energies are electronic, with no zero-point energy unless they say so. PET-MAD ran with D3 dispersion. The slab is Ru100, with its lowest 50 atoms held, in a cell of 1.59 nm² by 25 Å, with a dipole correction. Its k-mesh is 2×2 shifted for structures and 3×3 shifted for energies, which are extrapolated from a Gaussian smearing of 0.2 eV. Each energy had a search for lower electronic states. rev-vdW-DF2's also tested for a magnet, and the other methods have spin only where it found one. In a bond or a structure the slab's atoms are marked (s) and the layer's (l), and z is from the slab's highest atom under the layer alone. Atoms count as bonded within 1.22 times the sum of their covalent radii plus 0.1 Å, and hollows of different stacking aren't told apart. Wavenumbers are with the slab held still, so by the reduced mass the stretch of a bond to one of its atoms is too low, by up to about half where that atom is much the lighter. The layer is held still too, so the stretch of a heavy atom's bond to one of its light atoms can be several times too low. The layer's copies are spectators, and whatever the equation names is added to them. Every structure has that same count, which stay whole on the slab but are arranged anew, and its energy is taken against the layer alone, as its own search arranged it, which needn't be the lowest way. What is added can squeeze the spectators into the rest of a small cell, which can cost more than on a wide face at this coverage. Only a metal atom that is added, bare or in a complex, may bond to spectators, and not if one of its ligands is their like. Any other bond to one counts as another species, and so as another step. Whether such a layer would form, or last at a process's temperature, isn't tested here.", "the_layer_alone_in_rev-vdW-DF2": {"copies_by_their_bonds": {"N to 1 Ru (×2)": 3, "N to 1 Ru; N to 2 Ru": 2}}, "known_errors": ["Against 9 binding energies of H, O and small molecules on Ru, Rh and Ir, derived from measurements, the mean absolute error was 0.33 eV (29% of the mean size) in rev-vdW-DF2, 0.49 (43%) in r²SCAN+rVV10, 0.33 (29%) in optB88-vdW and 0.29 (25%) in RPBE. In rev-vdW-DF2, all of them were too strong. RPBE's error is mostly that of NH₃ and two alkanes, which it binds too weakly or not at all. In rev-vdW-DF2, 7 differences between them of over 0.2 eV (0.61 on average) were 25% off, and 100% had the right sign. So rev-vdW-DF2 missed our pass mark (0.2 eV and 25%, with differences under 50% off and 85% right in sign). Trends between faces are barely tested. No measured case had a halogen, a precursor or a large ligand, or was on Mo or a compound.", "That check is of clean faces. Among spectators only two values were checked, water's binding among O on Ru and CO's barrier to burning among O on Rh (with 0.44 of a layer, against the measured 0.5), and the mean absolute error was 0.18 eV (20% of the mean size) in rev-vdW-DF2, 0.33 (37%) in r²SCAN+rVV10, 0.18 (21%) in optB88-vdW and 0.27 (30%) in RPBE. These are too few for a pass.", "A lower arrangement may exist. A fragment that is no step's reactant has seldom had such a start.", "Of 161 random states and tops on covered faces, a search twice as long from another seed found one lower by over 0.1 eV for 29 (18%), by 1.12 eV at most, and only a higher one for 25. It found one for 1 of the 2 that had none.", "In 14 random cases with no spin in the narrower cells, VASP's r²SCAN+rVV10 gave the saddles' heights over their two ends within 0.008 eV of this program's on average (1.0% of their mean size), and 0.04 eV at worst."], "search": "The learned potential PET-MAD relaxed 73 starts, and then 32 changes to the lowest. Some were set aside, as a spectator broke up (14 starts). Another learned potential relaxed the lowest again. DFT relaxed 4 of the proposed structures.", "reaction": "NH3(g) → NH2* + 0.5 H2(g)", "its_energy_eV": {"covered": {"rev-vdW-DF2": -0.41, "r²SCAN+rVV10": -0.5, "optB88-vdW": -0.47, "RPBE": 0.28, "range": "0.78 eV, 188% of their mean size (0.09 eV without RPBE)", "signs": "differ, but only by RPBE's"}, "clean": {"rev-vdW-DF2": -0.75, "r²SCAN+rVV10": -0.81, "optB88-vdW": -0.73, "RPBE": -0.18}}, "rise_from_the_clean_face_eV": {"rev-vdW-DF2": 0.33, "r²SCAN+rVV10": 0.31, "optB88-vdW": 0.26, "RPBE": 0.46, "range": "0.20 eV, 59% of their mean size (0.07 eV without RPBE)", "signs": "agree"}, "in_rev-vdW-DF2": {"bonded": "N to 2 Ru", "bonded_on_the_clean_face": "N to 2 Ru", "bonds_to_the_slab_Å": {"N1–Ru(s)": [2.12, 2.14]}, "own_bonds_Å": {"N1–H2": 1.03, "N1–H3": 1.02}, "bader_charge_e": -0.39, "bader_charges_e": {"N1": -1.05, "H2": 0.33, "H3": 0.33}, "work_function_eV": {"the_layer_alone": 2.63, "with_it": 2.64}, "wavenumbers_cm-1": "196 309 463 609 638 645 1463 3306 3402", "to_the_nearest_spectators_Å": ["H3–H(l) 2.01", "H2–H(l) 2.20", "H2–H(l) 2.29"], "structure_Å": "N1 0.00 0.00 1.62; H2 0.01 0.86 2.18; H3 -0.07 -0.80 2.25; Ru(s) -1.28 -0.03 -0.08; Ru(s) 1.32 -0.04 -0.06; H(l) 1.53 -1.80 2.96; H(l) -0.75 2.76 2.99; H(l) 2.02 0.56 3.22"}, "notes": ["Some of the clean face's values are from a cell of another width."], "run_times": ["a search for a fragment's layers with the learned potential PET-MAD (220 atoms): 5,787 s on 16 vCPUs (AMD EPYC).", "anneals by molecular dynamics, and relaxations with a learned potential, and not DFT (175 atoms): 136 s on one shared H100.", "relaxations with a learned potential, and not DFT, 2 runs (175 to 178 atoms): 3 s each on one shared H100.", "rev-vdW-DF2 relaxation of a slab in our DFT code, 8 runs (175 to 178 atoms): 212 to 1,574 s each on 16 vCPUs (AMD EPYC, Intel Xeon).", "rev-vdW-DF2 single point on a slab in our DFT code, with a search for lower electronic states, 3 runs (175 to 178 atoms): 58 to 1,944 s each on 16 vCPUs (AMD EPYC, Intel Xeon).", "a search for a fragment's poses with the learned potential PET-MAD (103 atoms): 117 s on 16 vCPUs (Intel Xeon).", "a search for a fragment's poses among spectators with the learned potential PET-MAD (178 atoms): 1,094 s on 16 vCPUs (Intel Xeon).", "r²SCAN+rVV10 single point on a slab in our DFT code, with a search for lower electronic states, 2 runs (175 to 178 atoms): 311 to 563 s each on 16 vCPUs (AMD EPYC).", "optB88-vdW single point on a slab in our DFT code, with a search for lower electronic states, 2 runs (175 to 178 atoms): 117 to 164 s each on 16 vCPUs (AMD EPYC).", "RPBE single point on a slab in our DFT code, with a search for lower electronic states, 2 runs (175 to 178 atoms): 86 to 95 s each on 16 vCPUs (AMD EPYC).", "rev-vdW-DF2 force constants of an adsorbate by finite differences in our DFT code (178 atoms): 775 s on 16 vCPUs (Intel Xeon)."]}